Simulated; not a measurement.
{"formula": "Mn3Sb2O4I4", "space_group": "Cmce", "property": "Mössbauer parameters", "of": {"nucleus": "121Sb"}, "method": {"name": "r²SCAN+rVV10", "program": "dft", "known_error": "In our tests its isomer shifts missed 16 measured ones by 0.5 mm/s on average, and its quadrupole couplings missed 83 measured ones of various elements, three of them Sb's, by 10% in the median."}, "notes": ["The parameters are for atoms at rest. Velocities are for the γ ray of 37.13 keV. They are calculated without the U, on the structure and in the magnetic order that r²SCAN+U+rVV10 gave. The coupling is eQVzz, for the ground level's tabulated quadrupole moment Q of −543 mb (Stone, IAEA, INDC(NDS)-0833, 2021).", "The hyperfine field rests on the calculated magnetic order, leaves out its orbital and dipolar parts, and isn't given as a value. At Sb in Pd₂MnSb it was 15% too large (Phys. Rev. C 13, OSTI 7362589).", "The isomer shift is against InSb, from the density at the nucleus by a straight line that is fitted to the measured shifts of 16 sites. In our tests that line put InSb itself at +0.47 mm/s, and not at zero. How well it ranks similar crystals hasn't been tested.", "Spin–orbit coupling is left out, which can move the gradients at and beside Sb and I. In our tests it moved some heavy elements' by next to nothing, and Bi's in Bi₂Se₃ by over half.", "The gradients are those of the magnetic state, whose order, uneven filling of the orbitals or slight distortion can give a site a gradient or an asymmetry that the structure's symmetry forbids.", "The remaining notes are on the crystal's structure and ground state.", "In our tests on oxides, the gap in r²SCAN with a U missed measured ones by 0.5 eV on average, and was about as often too wide as too narrow.", "r²SCAN+U+rVV10 can choose the wrong magnetic order, or give one to a crystal that really has none."], "structure": {"cell": {"a": 6.504, "b": 13.604, "c": 14.974}, "sites": [["Mn", "4a", 0, 0, 0], ["Mn", "8e", 0.25, 0.0115, 0.25], ["Sb", "8f", 0, 0.1012, 0.4449], ["O", "8d", 0.3082, 0, 0], ["O", "8f", 0, 0.0378, 0.3281], ["I", "8f", 0, 0.1335, 0.8417], ["I", "8f", 0, 0.1676, 0.1258]], "relaxed_in": "r²SCAN+U+rVV10 (U = 1.7 eV on Mn)", "starting_structure": "a calculated one from the Materials Project"}, "values": {"sites": {"Sb": {"isomer_shift_mm_per_s": -3.71, "quadrupole_coupling_mm_per_s": 16.64, "Vzz_1e21_V_per_m2": -38.0, "asymmetry": 0.53, "Vzz_axis": "at 47° to its shortest bond (to O)", "contact_hyperfine_field_T": null}}}, "ground_state": {"method": "r²SCAN+U+rVV10", "program": "dft", "energy_above_hull_meV_per_atom": 0, "magnetic_order": "antiferromagnetic"}, "notes_on_the_results": {"notes": ["At Sb the calculation gives a contact hyperfine field of size 1.7 T.", "By Löwdin's projections, Sb's valence shell holds 1.73 s and 1.93 p electrons, of which the p orbital along the axis of Vzz holds 0.85 electrons, and the two across it 0.54 each on average. These counts move charge from anions to cations, so they compare only between sites with like neighbours, and to about 0.03 electron. In our tests such counts followed large changes of a gradient, but not always those of about 10%. In a few test crystals an s electron was worth about −19 mm/s of shift, and a p electron +1."]}, "run_times": {"this_property": ["r²SCAN+rVV10 single point, 2 runs (26 atoms, spin-polarised): 21 s (16 k-points) and 59 s (80 k-points) on 16 vCPUs (AMD EPYC).", "r²SCAN+rVV10 single point with electric field gradients (26 atoms, 80 k-points, spin-polarised): 2.5 min on 16 vCPUs (AMD EPYC).", "r²SCAN+rVV10 single point (26 atoms, 80 k-points, spin-polarised): 3.2 min on 16 vCPUs (AMD EPYC).", "Together these used 1.9 vCPU-hours."]}}